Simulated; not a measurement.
{"formula": "CoO", "space_group": "R-3m", "property": "sound speeds, the Debye temperature, and rough estimates of the thermal conductivity", "method": {"name": "Christoffel's equation for sound, starting from the crystal as relaxed in vdW-DF-cx", "program": "VASP 6.6.1", "run_in": "vdW-DF-cx", "by_quantity": ["Debye temperature, longitudinal speed of sound, transverse speed of sound: vdW-DF-cx, from the elastic constants"], "in_general": "The elastic constants, from strained cells in the ground state's own method, give the speeds and the Debye temperature. Cahill's model gives the conductivity of a glass, and Slack's formula a rough one for the crystal, with no scattering calculated and the anharmonicity guessed from Poisson's ratio. In our test on 51 measured crystals, with r²SCAN's elastic constants, Slack's was typically off by a factor of 2.6, either way. The ground state's own program gives the stresses. Our own scripts fit the elastic constants to them, and apply the published formulas.", "caveats": ["The ground state's runs didn't search the filling of the open d or f shell, so a state of lower energy, perhaps with a gap, may have been missed."]}, "structure": {"cell": {"a": 2.765, "c": 8.013}, "sites": [["Co", "3a", 0, 0, 0], ["O", "3b", 0, 0, 0.5]], "relaxed_in": "vdW-DF-cx", "starting_structure": "a measured one from the Crystallography Open Database"}, "values": {"longitudinal_sound_speed_of_a_polycrystal_in_km/s": 6.84, "shear_sound_speed_of_a_polycrystal_in_km/s": 3.52, "Debye_mean_of_the_sound_speeds_in_km/s": 3.89, "highest_sound_speed_in_any_direction_in_km/s": 7.76, "lowest_sound_speed_in_any_direction_in_km/s": 2.98, "acoustic_impedance_of_a_polycrystal_in_MRayl": 48.1, "Debye_temperature_from_the_elastic_constants_in_K": 560, "least_lattice_thermal_conductivity_at_300_K_by_Cahill's_model_in_W/(m_K)": 1.42, "lattice_thermal_conductivity_at_300_K_by_Slack's_formula_in_W/(m_K)": null}, "notes_on_the_results": {"notes": ["Sound, from the elastic constants by VASP's vdW-DF-cx: in a polycrystal 6.84 km/s lengthwise and 3.52 in shear, from a bulk modulus of 213 GPa, a shear modulus of 87.1 GPa and a density of 7.04 g/cm³. Its acoustic impedance is 48.1 MRayl.", "The three waves' speeds in km/s are 6.38, 4.30 and 2.98 along a; 7.74, 3.94 and 3.94 along c. Over all directions they range from 2.98 to 7.76.", "Debye temperature: 560 K, from a mean speed of 3.89 km/s, which is over the single crystal's directions and weights the slowest waves most.", "Cahill's model gives 1.42 W/(m K) at 300 K for the conductivity that its lattice would have as a glass, which is roughly the least that it could have.", "In vdW-DF-cx it is a metal, whose electrons carry and scatter heat, so Slack's estimate is left out."]}, "run_times": {"this_calculation": ["The learned potential PET-OMat, finite-difference Hessian to precondition DFT's relaxation, 5 runs (4 atoms): 1 s each on 4 vCPUs (AMD EPYC), summing to 5 s.", "VASP, vdW-DF-cx relaxation in a fixed cell for the elastic constants, 5 runs (4 atoms, 27×27×27 k-mesh, spin-polarised, 1 step): 12 min to 1.8 h each on 16 vCPUs, summing to 6.0 h.", "Together these used 96 vCPU-hours."]}}